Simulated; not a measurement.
{"material": "amorphous Sc₀.₇La₀.₃O₁.₅ on monolayer WS₂", "family": "amorphous insulators on monolayer channels", "design": {"channel": "WS2", "host": "Sc", "guest": "La", "share": 0.3, "nitrogen": 0}, "what": "one periodic stack of amorphous Sc₀.₇La₀.₃O₁.₅ and monolayer WS₂, with two interfaces", "formula": "La13Sc31W12H8O70S24", "method": "A stack is periodic, with one perfect trigonal prismatic sheet of 12 formula units between the two faces of a film of the insulator. The film was melted and quenched alone by the learned potential PET-MAD, with every mass set to 25 u, and four hydrogens on each face, which extra anions balance (two H₂O in an oxide). Restraints kept it within 21 Å, the anions apart, and each hydrogen on an anion near its face. That potential, with D3's dispersion, laid the sheet on the film and set the stack's height. Then r²SCAN+rVV10 relaxed its atoms for up to about eight steps at Γ, and r²SCAN at one other k-point lined up the sheet and the film's middle by the potentials at their atoms. The insulator's edges are medians over 6 cells of the glass alone, which PET-MAD quenched and r²SCAN relaxed. They are from PBE0 with 1/ε∞ of exact exchange, in one snapshot of PET-MAD's zero-point and 300 K vibrations. The sheet is cut from the 2H crystal, as r²SCAN+rVV10 relaxes that. Its edges are the free sheet's in HSE06, each moved as spin–orbit coupling moves r²SCAN's. The code is our DFT code, but for the crystal, the spin–orbit shifts and the glass's ε∞, which are VASP's.", "check_against_measurements": {"summary": "This method failed its check, against 20 barriers for holes by photoemission on MoS₂ and WS₂ of one or more layers. A change of insulator was 1.31 eV off (root mean square), where 0.5 was allowed and predicting no change gives 1.28. The values were 1.0 eV off, and the worst, one each of TiO₂ and ZnO, 2.5 eV. Three changes of channel on silica were 0.95 eV off, against 0.57. Six conduction edges by internal photoemission were from 0.4 eV too low to 1.4 eV too high. These figures are from before hydrogen was tethered to the anions in the melt. The channel's gap, which the barrier for electrons subtracts, is unchecked, as are the density, the permittivity and the bonds.", "properties": {}}, "caveats": ["The barriers rest on the dipoles of the film's faces, which the potential and the assumed amount of hydrogen set, and the standard errors leave that out. The potential feels no long-range field, and nothing keeps a film unpolarised. So a stack's barriers are for the film's middle, between faces whose own can differ by 2 eV. An insulator that is grown on a sheet may meet it quite differently, and its screening of the sheet's gap isn't included.", "A stack has a gap if r²SCAN gives it over 0.3 eV at its one k-point. The others are averaged in, and the mean is unsound if they are the majority.", "By our own rule, a cell is partly crystallised if its cations' strongest Bragg peak is over half a perfect crystal's. Glassy ones have 0.15 to 0.4 of it, and some lie between.", "The hybrid's gaps of these glasses can miss those of real films by about 2 eV either way. Silica's is 9.9 eV against a measured 8.9 (Afanas'ev and Stesmans, 2000).", "The quick quench leaves defects in some films, such as molecules of water, or silicon with under four anions."], "this_stack": {"electron_barrier_ev": 3.141, "hole_barrier_ev": 0.508, "r2scan_gap_at_one_k_point_ev": 1.658}, "mean_of_all_stacks": {"electron_barrier_ev": 3.158, "hole_barrier_ev": 0.491, "percent_with_a_gap": 100.0}, "partly_crystallised": false, "strongest_bragg_peak_of_the_cations": 0.278, "closest_pair_across_without_hydrogen": {"atoms": "S–O", "angstrom": 2.9}, "hydrogens_on_no_anion": 0, "oxygens_with_two_or_more_hydrogens": 0, "quench_ps": 14.7, "structure_from_learned_potential": {"lattice_angstrom": [[10.97, 0.0, 0.0], [-5.485, 9.5, 0.0], [0.0, 0.0, 22.864]], "sites_fractional": [["W", 0.1752, 0.6809, 0.0585], ["S", 0.8422, 0.3467, 0.9898], ["S", 0.8415, 0.3477, 0.127], ["W", 0.3417, 0.0141, 0.0585], ["S", 0.0081, 0.6802, 0.9896], ["S", 0.007, 0.6805, 0.1256], ["W", 0.1766, 0.1815, 0.0585], ["S", 0.8423, 0.8488, 0.9893], ["S", 0.8417, 0.8477, 0.1261], ["W", 0.342, 0.5158, 0.0592], ["S", 0.0106, 0.1825, 0.9906], ["S", 0.0103, 0.1829, 0.1258], ["W", 0.5084, 0.8472, 0.0585], ["S", 0.1757, 0.5153, 0.9903], ["S", 0.1749, 0.5156, 0.1274], ["W", 0.5072, 0.3465, 0.0586], ["S", 0.1753, 0.0145, 0.9899], ["S", 0.1749, 0.0139, 0.1267], ["W", 0.675, 0.6826, 0.0577], ["S", 0.342, 0.3504, 0.991], ["S", 0.3421, 0.3481, 0.1272], ["W", 0.8419, 0.0142, 0.0581], ["S", 0.5068, 0.6811, 0.9899], ["S", 0.51, 0.682, 0.1271], ["W", 0.6755, 0.1811, 0.0586], ["S", 0.3416, 0.8475, 0.9903], ["S", 0.3417, 0.8482, 0.1271], ["W", 0.842, 0.513, 0.0581], ["S", 0.5085, 0.1802, 0.9902], ["S", 0.5082, 0.1811, 0.127], ["W", 0.0079, 0.8477, 0.0578], ["S", 0.6747, 0.5119, 0.991], ["S", 0.6748, 0.5162, 0.1249], ["W", 0.009, 0.3493, 0.0585], ["S", 0.6748, 0.0141, 0.9902], ["S", 0.6749, 0.014, 0.1264], ["La", 0.9737, 0.2247, 0.3173], ["O", 0.4126, 0.8277, 0.5802], ["Sc", 0.948, 0.6489, 0.5057], ["La", 0.7812, 0.3032, 0.4778], ["O", 0.8599, 0.0582, 0.8678], ["O", 0.8269, 0.1451, 0.6645], ["La", 0.3591, 0.9241, 0.284], ["O", 0.6858, 0.425, 0.2479], ["O", 0.1294, 0.1327, 0.3407], ["O", 0.191, 0.6417, 0.3648], ["Sc", 0.9977, 0.1581, 0.4651], ["O", 0.4332, 0.3431, 0.4085], ["Sc", 0.0709, 0.7981, 0.6293], ["Sc", 0.6545, 0.9249, 0.2773], ["O", 0.2925, 0.6447, 0.473], ["Sc", 0.2524, 0.6769, 0.6302], ["O", 0.7604, 0.9819, 0.3563], ["O", 0.3821, 0.4375, 0.7205], ["Sc", 0.5792, 0.4114, 0.568], ["O", 0.7871, 0.0803, 0.4861], ["Sc", 0.3249, 0.3026, 0.3337], ["O", 0.4105, 0.729, 0.6942], ["O", 0.9686, 0.5228, 0.4467], ["Sc", 0.6177, 0.9701, 0.422], ["O", 0.9398, 0.9566, 0.4417], ["Sc", 0.4445, 0.0198, 0.5496], ["O", 0.7194, 0.3673, 0.8565], ["O", 0.181, 0.3466, 0.4876], ["O", 0.6332, 0.0465, 0.7852], ["O", 0.2556, 0.1879, 0.7671], ["O", 0.9584, 0.311, 0.5618], ["Sc", 0.1173, 0.98, 0.5236], ["Sc", 0.6833, 0.4743, 0.701], ["O", 0.7376, 0.7701, 0.2759], ["Sc", 0.4392, 0.1455, 0.4138], ["Sc", 0.7951, 0.847, 0.508], ["O", 0.9345, 0.8027, 0.5638], ["Sc", 0.3851, 0.6337, 0.3317], ["La", 0.0928, 0.0644, 0.8377], ["O", 0.4483, 0.9774, 0.4672], ["O", 0.636, 0.1126, 0.582], ["O", 0.442, 0.1944, 0.3218], ["O", 0.8754, 0.6417, 0.6755], ["La", 0.4284, 0.094, 0.8021], ["O", 0.4288, 0.0586, 0.7089], ["O", 0.1729, 0.7652, 0.6943], ["Sc", 0.9367, 0.0568, 0.6936], ["O", 0.4567, 0.839, 0.3714], ["O", 0.983, 0.612, 0.8], ["O", 0.2294, 0.1107, 0.4589], ["O", 0.1169, 0.8265, 0.4704], ["O", 0.603, 0.075, 0.2729], ["O", 0.3481, 0.22, 0.8728], ["O", 0.6607, 0.6411, 0.878], ["O", 0.2796, 0.9535, 0.374], ["Sc", 0.8039, 0.5924, 0.8339], ["O", 0.4542, 0.6911, 0.8181], ["La", 0.3135, 0.1688, 0.6648], ["O", 0.9632, 0.2828, 0.4138], ["O", 0.5573, 0.3222, 0.6452], ["O", 0.985, 0.1567, 0.7678], ["O", 0.8545, 0.0475, 0.2423], ["O", 0.7415, 0.8683, 0.7096], ["O", 0.074, 0.6402, 0.5845], ["O", 0.1956, 0.4346, 0.8109], ["O", 0.1253, 0.4819, 0.6929], ["O", 0.3156, 0.542, 0.5954], ["O", 0.7387, 0.8845, 0.5889], ["Sc", 0.7977, 0.7752, 0.6441], ["O", 0.7712, 0.3571, 0.7257], ["Sc", 0.4451, 0.6796, 0.5233], ["O", 0.0142, 0.0936, 0.548], ["O", 0.8736, 0.3602, 0.3071], ["Sc", 0.6093, 0.5335, 0.4258], ["Sc", 0.2809, 0.8006, 0.4272], ["Sc", 0.1081, 0.9691, 0.3897], ["O", 0.0168, 0.9201, 0.6827], ["La", 0.2383, 0.652, 0.7771], ["La", 0.427, 0.4689, 0.8272], ["Sc", 0.1406, 0.4761, 0.427], ["O", 0.2288, 0.4256, 0.3581], ["O", 0.1184, 0.2203, 0.6582], ["Sc", 0.0374, 0.7896, 0.7557], ["La", 0.9056, 0.4188, 0.6376], ["O", 0.5831, 0.6504, 0.3658], ["Sc", 0.1685, 0.3347, 0.7338], ["O", 0.6126, 0.8052, 0.4709], ["O", 0.703, 0.4833, 0.3572], ["O", 0.9049, 0.819, 0.8105], ["Sc", 0.6573, 0.266, 0.3113], ["O", 0.4239, 0.4703, 0.2805], ["Sc", 0.345, 0.3131, 0.4885], ["Sc", 0.4503, 0.5826, 0.6632], ["O", 0.6359, 0.1769, 0.3967], ["La", 0.8356, 0.2581, 0.7962], ["Sc", 0.1544, 0.3214, 0.5795], ["La", 0.5784, 0.9804, 0.6784], ["La", 0.9623, 0.592, 0.3362], ["La", 0.6909, 0.8486, 0.8108], ["O", 0.7939, 0.6838, 0.4588], ["O", 0.2031, 0.9181, 0.809], ["Sc", 0.8146, 0.0988, 0.5753], ["O", 0.1232, 0.7426, 0.2583], ["O", 0.9546, 0.8056, 0.3477], ["O", 0.5164, 0.2501, 0.5034], ["O", 0.7834, 0.4679, 0.5494], ["Sc", 0.7928, 0.8171, 0.3749], ["Sc", 0.6229, 0.551, 0.29], ["O", 0.2441, 0.9783, 0.587], ["O", 0.3288, 0.2921, 0.5764], ["O", 0.6235, 0.589, 0.6333], ["O", 0.5104, 0.5196, 0.5072], ["O", 0.6487, 0.5354, 0.7773], ["O", 0.4524, 0.7697, 0.2639], ["H", 0.8252, 0.8225, 0.255], ["H", 0.0818, 0.7333, 0.2203], ["H", 0.6782, 0.4021, 0.2071], ["H", 0.8755, 0.0726, 0.2018], ["H", 0.7133, 0.3477, 0.8978], ["H", 0.6601, 0.6636, 0.9186], ["H", 0.835, 0.0523, 0.9085], ["H", 0.3751, 0.2211, 0.913]]}, "structure_after_r2scan": {"lattice_angstrom": [[10.97, 0.0, 0.0], [-5.485, 9.5, 0.0], [0.0, 0.0, 22.864]], "sites_fractional": [["W", 0.169, 0.6962, 0.0637], ["S", 0.8372, 0.3629, 0.9952], ["S", 0.8364, 0.3624, 0.1331], ["W", 0.3355, 0.0287, 0.0634], ["S", 0.002, 0.6946, 0.9944], ["S", 0.0016, 0.696, 0.1317], ["W", 0.1705, 0.1969, 0.0636], ["S", 0.8365, 0.8632, 0.9939], ["S", 0.836, 0.8627, 0.1313], ["W", 0.3365, 0.5306, 0.0643], ["S", 0.005, 0.1985, 0.9951], ["S", 0.0038, 0.1965, 0.1319], ["W", 0.5022, 0.8621, 0.0632], ["S", 0.17, 0.5301, 0.9953], ["S", 0.1697, 0.5306, 0.1331], ["W", 0.5019, 0.3626, 0.0645], ["S", 0.169, 0.0294, 0.9946], ["S", 0.1684, 0.0283, 0.132], ["W", 0.6691, 0.6969, 0.0625], ["S", 0.3371, 0.3652, 0.9956], ["S", 0.3357, 0.3632, 0.1332], ["W", 0.8367, 0.0297, 0.0629], ["S", 0.5013, 0.6957, 0.9943], ["S", 0.5042, 0.6972, 0.1324], ["W", 0.6702, 0.1965, 0.0637], ["S", 0.3353, 0.8623, 0.9946], ["S", 0.3362, 0.8625, 0.1323], ["W", 0.8364, 0.5288, 0.064], ["S", 0.5034, 0.1964, 0.9957], ["S", 0.5022, 0.1946, 0.1324], ["W", 0.002, 0.862, 0.0627], ["S", 0.669, 0.5257, 0.9964], ["S", 0.6702, 0.5333, 0.1315], ["W", 0.0037, 0.3638, 0.0639], ["S", 0.669, 0.0297, 0.9945], ["S", 0.6688, 0.0287, 0.131], ["La", 0.9701, 0.2133, 0.3154], ["O", 0.4156, 0.8023, 0.58], ["Sc", 0.9619, 0.6549, 0.5055], ["La", 0.7872, 0.311, 0.4702], ["O", 0.8679, 0.0514, 0.868], ["O", 0.829, 0.145, 0.6649], ["La", 0.3568, 0.9106, 0.2847], ["O", 0.6698, 0.4114, 0.2443], ["O", 0.1272, 0.1234, 0.3391], ["O", 0.2036, 0.6481, 0.3591], ["Sc", 0.9869, 0.1524, 0.4617], ["O", 0.4241, 0.3457, 0.4003], ["Sc", 0.0803, 0.7953, 0.6284], ["Sc", 0.6444, 0.9108, 0.286], ["O", 0.3048, 0.6418, 0.4658], ["Sc", 0.2476, 0.6556, 0.6318], ["O", 0.7699, 0.9798, 0.3603], ["O", 0.3887, 0.4306, 0.7148], ["Sc", 0.601, 0.4269, 0.5611], ["O", 0.7844, 0.0883, 0.4847], ["Sc", 0.3209, 0.2951, 0.3268], ["O", 0.4112, 0.7179, 0.6948], ["O", 0.9853, 0.533, 0.4431], ["Sc", 0.6213, 0.9684, 0.4231], ["O", 0.9464, 0.954, 0.4427], ["Sc", 0.4341, 0.9799, 0.5517], ["O", 0.7189, 0.3593, 0.8527], ["O", 0.1748, 0.3391, 0.4828], ["O", 0.6362, 0.0395, 0.785], ["O", 0.2708, 0.1911, 0.7667], ["O", 0.958, 0.3055, 0.5607], ["Sc", 0.1385, 0.0013, 0.5262], ["Sc", 0.6814, 0.4712, 0.6965], ["O", 0.7359, 0.7653, 0.2776], ["Sc", 0.4434, 0.1495, 0.4088], ["Sc", 0.8096, 0.8478, 0.5115], ["O", 0.9476, 0.8069, 0.5646], ["Sc", 0.3876, 0.6231, 0.33], ["La", 0.0982, 0.0587, 0.8325], ["O", 0.4509, 0.9755, 0.4664], ["O", 0.6231, 0.0963, 0.5839], ["O", 0.4424, 0.1909, 0.3182], ["O", 0.8788, 0.6361, 0.6747], ["La", 0.4362, 0.0936, 0.801], ["O", 0.4358, 0.0577, 0.7083], ["O", 0.1772, 0.7558, 0.6941], ["Sc", 0.9403, 0.0535, 0.6897], ["O", 0.4745, 0.8408, 0.3652], ["O", 0.9888, 0.6044, 0.7989], ["O", 0.2467, 0.1089, 0.4554], ["O", 0.1311, 0.8326, 0.4722], ["O", 0.6007, 0.0651, 0.2692], ["O", 0.3464, 0.2162, 0.8757], ["O", 0.6671, 0.6282, 0.8781], ["O", 0.283, 0.9494, 0.3727], ["Sc", 0.8069, 0.5849, 0.8286], ["O", 0.4593, 0.6829, 0.8194], ["La", 0.3216, 0.1654, 0.6614], ["O", 0.9625, 0.2845, 0.4097], ["O", 0.5577, 0.3254, 0.636], ["O", 0.9925, 0.1514, 0.7646], ["O", 0.8352, 0.0355, 0.2399], ["O", 0.746, 0.8635, 0.7094], ["O", 0.0824, 0.6379, 0.5833], ["O", 0.2002, 0.4264, 0.808], ["O", 0.1247, 0.4741, 0.6913], ["O", 0.3153, 0.522, 0.5947], ["O", 0.7512, 0.8897, 0.5916], ["Sc", 0.8079, 0.774, 0.6444], ["O", 0.7632, 0.3521, 0.7237], ["Sc", 0.4502, 0.6698, 0.52], ["O", 0.0033, 0.0848, 0.5443], ["O", 0.8751, 0.355, 0.2997], ["Sc", 0.6161, 0.5104, 0.4276], ["Sc", 0.2824, 0.7995, 0.4266], ["Sc", 0.1101, 0.9631, 0.39], ["O", 0.0242, 0.9163, 0.6833], ["La", 0.2423, 0.6461, 0.778], ["La", 0.4301, 0.458, 0.8226], ["Sc", 0.1449, 0.4733, 0.4226], ["O", 0.2217, 0.4183, 0.3506], ["O", 0.1227, 0.2138, 0.6555], ["Sc", 0.0437, 0.7833, 0.7539], ["La", 0.9039, 0.4145, 0.6351], ["O", 0.5882, 0.6378, 0.369], ["Sc", 0.175, 0.3317, 0.7298], ["O", 0.6253, 0.808, 0.473], ["O", 0.7114, 0.4699, 0.3578], ["O", 0.9091, 0.8092, 0.8093], ["Sc", 0.6586, 0.2569, 0.3074], ["O", 0.4318, 0.473, 0.2784], ["Sc", 0.3435, 0.3145, 0.4821], ["Sc", 0.4589, 0.5809, 0.6598], ["O", 0.6359, 0.1676, 0.3916], ["La", 0.8392, 0.2526, 0.7892], ["Sc", 0.1484, 0.307, 0.5755], ["La", 0.5805, 0.9703, 0.6795], ["La", 0.9691, 0.5868, 0.3337], ["La", 0.6956, 0.8394, 0.8092], ["O", 0.7949, 0.6761, 0.463], ["O", 0.209, 0.9143, 0.8075], ["Sc", 0.808, 0.0963, 0.574], ["O", 0.1148, 0.7521, 0.2534], ["O", 0.9521, 0.7935, 0.3509], ["O", 0.5579, 0.307, 0.4829], ["O", 0.7999, 0.4722, 0.5494], ["Sc", 0.7917, 0.8081, 0.3809], ["Sc", 0.6282, 0.5474, 0.294], ["O", 0.2529, 0.9677, 0.5882], ["O", 0.2946, 0.2375, 0.5639], ["O", 0.6333, 0.5918, 0.6274], ["O", 0.5051, 0.5149, 0.5067], ["O", 0.6523, 0.5388, 0.7726], ["O", 0.4485, 0.7564, 0.2606], ["H", 0.8218, 0.8213, 0.256], ["H", 0.0605, 0.7902, 0.2369], ["H", 0.602, 0.3645, 0.2137], ["H", 0.8133, 0.0887, 0.2126], ["H", 0.7037, 0.3386, 0.894], ["H", 0.6744, 0.6595, 0.9177], ["H", 0.8422, 0.0505, 0.9083], ["H", 0.3726, 0.2156, 0.9158]]}, "definitions": "The barrier for holes is the channel's valence edge less the insulator's, and that for electrons is the insulator's conduction edge less the channel's. By our own rule, the glass's valence edge passes over one filled level for every 20 anions, which in oxides usually puts it 0.2 to 0.7 eV under the highest, and with nitrogen can put it further. Its conduction edge passes over up to as many empty levels that are spread over fewer than ten atoms.", "run_times": ["r²SCAN and HSE06 on the channel in our DFT code, 2 runs (3 to 12 atoms): 22 to 28 s each on 16 vCPUs (AMD EPYC, Intel Xeon).", "melt, quench and vibrations of the glass with PET-MAD, 6 runs (100 atoms): 1,862 to 2,457 s each on 4 vCPUs (AMD EPYC).", "r²SCAN relaxation of the glass in our DFT code, 6 runs (100 atoms): 125 to 607 s each on 16 vCPUs (AMD EPYC, Intel Xeon).", "levels of the glass in our DFT code, once with HSE06 and twice with dielectric-dependent PBE0, 6 runs (100 atoms): 281 to 528 s each on 16 vCPUs (AMD EPYC).", "melt and quench of the film with PET-MAD, 16 runs (122 atoms): 1,379 to 2,052 s each on 4 vCPUs (AMD EPYC, Intel Xeon).", "relaxation of the sheet on the film with PET-MAD and D3, 16 runs (158 atoms): 393 to 631 s each on 4 vCPUs (AMD EPYC).", "r²SCAN+rVV10 relaxation of the stack in our DFT code, 16 runs (158 atoms): 63 to 123 s each on 16 vCPUs (AMD EPYC, Intel Xeon)."]}